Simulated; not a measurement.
{"formula": "Ba3Sc4O9", "space_group": "R-3m", "property": "point defect", "of": {"defect": "Ba on Sc's site", "site": ["Sc", "6c", 0, 0, 0.1577]}, "method": {"name": "HSE06 supercell at one k-point, with the atoms held where r²SCAN left them after a search in PBEsol, and corrected for its size", "program": "VASP 6.6.1, with our DFT code for the band gap and the permittivities, and pydefect 0.10.1 for the correction", "known_error": "This sort of defect wasn't checked systematically, but donors' levels deeper than 0.1 eV were 0.3 eV from measured ones on average, and anion vacancies' 0.5 eV; it binds localised holes less deeply than our study in r²SCAN, by up to 2 eV in the widest gaps."}, "notes": ["Charges from +1 to −1 were calculated, in a supercell of 64 atoms whose images lie 10.4 Å apart. There, at one mean-value k-point, away from Γ, VASP relaxed nine defect structures with PBEsol, and then, with r²SCAN, the best at each charge that the defect held. A relaxation stops, often at its first step in the second functional, once it is predicted to gain under 4 meV more in the first or 8 meV in the second, and that gain is counted. One that runs out of steps may have up to 50 meV left. The size correction (after Kumagai and Oba) uses a static permittivity of 24 to 31 by axis. Of two sites it is on the one that is lowest at a charge of −1, by 0.48 eV in PBEsol. Its other charges were started only there, and on another site its levels may differ.", "Only the nearest neighbours are listed, so longer bonds may be left out.", "The remaining notes are on the crystal's structure and ground state.", "The gap in r²SCAN is typically 20 to 30% too narrow, by our tests."], "caution": "Some of these results are doubtful; see the notes after them.", "structure": {"cell": {"a": 5.789, "c": 23.816}, "sites": [["Ba", "3a", 0, 0, 0], ["Ba", "6c", 0, 0, 0.4211], ["Sc", "6c", 0, 0, 0.1577], ["Sc", "6c", 0, 0, 0.2821], ["O", "9e", 0.5, 0, 0], ["O", "18h", 0.1614, 0.8386, 0.7769]], "relaxed_in": "r²SCAN", "starting_structure": "a calculated one, made by putting other elements into a structure from the Materials Project or the Crystallography Open Database and relaxing it with the learned potential PET-OMat"}, "values": {"host_band_gap_eV": 4.95, "stable_charges": [0, -1], "further_charges_may_be_stable": true, "transition_levels": [{"charges": "0/-1", "above_valence_band_eV": 1.11, "below_conduction_band_eV": 3.84}]}, "ground_state": {"method": "r²SCAN", "program": "our DFT code", "energy_above_hull_meV_per_atom": 0, "magnetic_order": "none"}, "notes_on_the_results": {"notes": ["VASP then ran HSE06 on three of the defect's structures and on the perfect cell, with the atoms held. Those are the states that were stable in r²SCAN or might become so, and the hybrid hasn't tested any other charge. The valence-band top is the perfect cell's highest level, moved by r²SCAN's step from its k-point to the true top, and the gap of 5.0 eV is HSE06's by our DFT code.", "As the Fermi level rises through the gap, the defect's charge goes from 0 to −1. (0/−1) lies 1.11 eV above the valence-band top and 3.84 eV below the conduction-band bottom. No positive state was found to be stable in the gap (but no starting structure put a second hole into the first one's distortion).", "Counting from the valence-band top, the study from r²SCAN's energies, in the same gap, has (0/−1) at 1.37 eV. That study's energy at a charge of 0 isn't plain r²SCAN's, whose self-interaction tends to spread a carrier. The trapped hole's energy is taken from its orbital, as calculated in the same structure without that carrier.", "At a charge of −1, it has 6 O at 2.36 to 2.61 Å, where Sc had 6 O at 2.06 to 2.25 Å. At a charge of 0, with one unpaired electron and 86% of the atoms' spin on two O, it has 6 O at 2.36 to 2.63 Å, where Sc had 6 O at 2.06 to 2.25 Å, and lies 0.3 Å off the site, and one O atom has moved 1.2 Å off its site.", "With self-interaction taken out, the study in r²SCAN traps a hole 1.37 eV from the valence-band top, at a charge of 0. Methods can differ by half an eV or more on such a carrier, even on one structure.", "At a charge of +1, r²SCAN's own state would be stable. It is left out, since this method can't put a further hole's energy on the same footing as the trapped first one's, so the defect may well turn positive.", "HSE06 often makes so wide a gap too narrow, by a few tenths of an eV or, in the widest, by over 2 eV, so levels may lie further from one edge or both than is given, and one just inside the true gap may be missed."]}, "run_times": {"this_property": ["Our DFT code, r²SCAN single point (16 atoms, 49 k-points): 5 s on 4 vCPUs (AMD EPYC).", "Our DFT code, HSE06 single point with band energies (16 atoms, 25 k-points, bands at 4 k-points): 52 s on 16 vCPUs (AMD EPYC).", "Our DFT code, r²SCAN single point with band energies (16 atoms, 108 k-points, bands at 4 k-points): 9 s on 4 vCPUs (AMD EPYC).", "Our DFT code, r²SCAN DFPT Γ-point phonons, permittivity and Born charges with their ground state (16 atoms, 49 k-points, further k-points of its own for the field's response): 27 s on 16 vCPUs (AMD EPYC).", "pydefect, finite-size charge corrections, 15 runs: 2 to 3 s each on 4 vCPUs (AMD EPYC), summing to 33 s.", "Its runs, timed or not, include those on the perfect crystal, and the semilocal search for the defect's structures."]}}